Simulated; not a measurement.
{"formula": "Sr2Pd3Sb3", "space_group": "Immm", "property": "plasma frequency and Fermi velocity", "method": {"name": "r²SCAN+rVV10", "program": "The DFT code and BoltzTraP2 26.3.1", "known_error": "In our tests on 28 metals, its plasma frequencies missed the measured ones by 13% in the median and were mostly too high, most of all in the magnets Fe and FeSn, at 1.7 and 2.6 times the measured."}, "notes": ["BoltzTraP2 interpolated the bands from 270 irreducible k-points. The sums over the Fermi surface are at 300 K, without spin–orbit coupling. The plasma frequency is Drude's, unscreened. All electrons are taken to have one mean free path λ, which isn't calculated. Correlations that make electrons heavier are left out."], "structure": {"cell": {"a": 4.497, "b": 4.615, "c": 37.927}, "sites": [["Sr", "4i", 0, 0, 0.1767], ["Sr", "4j", 0.5, 0, 0.4305], ["Pd", "2a", 0, 0, 0], ["Pd", "2c", 0.5, 0.5, 0], ["Pd", "4j", 0.5, 0, 0.1088], ["Pd", "4j", 0.5, 0, 0.2484], ["Sb", "4i", 0, 0, 0.2857], ["Sb", "4i", 0, 0, 0.3614], ["Sb", "4j", 0.5, 0, 0.0402]], "relaxed_in": "r²SCAN+rVV10", "starting_structure": "a calculated one, made by putting other elements into a structure from the Materials Project or the Crystallography Open Database and relaxing it with the learned potential PET-OMat"}, "values": {"plasma_frequency_eV": 3.3, "rms_fermi_velocity_1e5_m_per_s": 5.8, "resistivity_times_mean_free_path_1e-16_ohm_m2": 29.1, "lowest_plasma_frequency_eV": 2.78, "highest_plasma_frequency_eV": 3.62, "resistivity_times_mean_free_path_along_best_axis_1e-16_ohm_m2": 24.1, "resistivity_times_mean_free_path_along_worst_axis_1e-16_ohm_m2": 43.6}, "ground_state": {"method": "r²SCAN+rVV10", "program": "dft", "energy_above_hull_meV_per_atom": 7, "magnetic_order": "none"}, "notes_on_the_results": {"notes": ["The plasma frequency is 3.62 eV along b, 3.46 along a and 2.78 along c, with a root mean square of 3.30. On their own k-mesh, these sums have 0.31 states per eV and atom at the Fermi level.", "The resistivity times λ is 24.1 × 10⁻¹⁶ Ω m² along b, 25.8 along a and 43.6 along c, with a harmonic mean of 29.1."]}, "run_times": {"this_property": ["r²SCAN+rVV10 single point with band energies, 5 runs (16 atoms, 144 k-points): from 14 s (bands at 44 k-points) to 60 s (bands at 320 k-points) on 16 vCPUs, summing to 3.0 min.", "BoltzTraP2, band interpolation and Boltzmann transport, 3 runs (16 atoms, 7 bands): from 6 s (44 irreducible k-points) to 7 s (270 irreducible k-points) on 4 vCPUs (AMD EPYC), summing to 19 s.", "Together these used 50 vCPU-minutes."]}}